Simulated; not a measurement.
{"formula": "RbKV2Cl8", "space_group": "R-3", "property": "electric field gradients and quadrupole couplings", "method": {"name": "r²SCAN+U+rVV10 (U = 1 eV on V)", "program": "dft", "known_error": "In our tests on 74 crystals, none a known magnet or with a U, 83 quadrupole couplings lay typically 10% from the measured ones, but small ones can be far off, and in four salts with nearly degenerate d orbitals Fe's Mössbauer splittings were mostly 1.6 to 3 times too large."}, "notes": ["The gradients are for atoms at rest. Vzz is the tensor's principal value of largest size. A coupling is the size of eQVzz/h, for the isotope's tabulated quadrupole moment Q (Stone, IAEA, INDC(NDS)-0833, 2021). A site's number counts its element's sites in the structure's order.", "The gradients are those of the magnetic state, whose order, uneven filling of the orbitals or slight distortion can give a site a gradient or an asymmetry that the structure's symmetry forbids. Where it makes a site's atoms differ, the largest is given. An NQR line leaves out the hyperfine field of that order, which would split it.", "The remaining notes are on the crystal's structure and ground state.", "In our tests on five chlorides and bromides, the gap in r²SCAN with a U was up to 1.5 eV too narrow.", "r²SCAN+U+rVV10 can choose the wrong magnetic order, or give one to a crystal that really has none."], "caution": "The crystal's structure or ground state is in some doubt; see the notes after the results.", "structure": {"cell": {"a": 6.723, "c": 27.125}, "sites": [["Rb", "3a", 0, 0, 0], ["K", "3b", 0, 0, 0.5], ["V", "6c", 0, 0, 0.2566], ["Cl", "6c", 0, 0, 0.3387], ["Cl", "18f", -0.0075, 0.3851, 0.4362]], "relaxed_in": "r²SCAN+U+rVV10 (U = 1 eV on V)", "starting_structure": "a calculated one from the Alexandria database"}, "values": {"sites": {"Rb": {"Vzz_1e21_V_per_m2": -2.89, "asymmetry": 0.0, "isotope": "87Rb", "quadrupole_coupling_size_MHz": 9.33, "highest_NQR_line_MHz": 4.66}, "K": {"Vzz_1e21_V_per_m2": 0.174, "asymmetry": 0.0, "isotope": "39K", "quadrupole_coupling_size_MHz": 0.254, "highest_NQR_line_MHz": 0.127}, "V": {"Vzz_1e21_V_per_m2": 0.128, "asymmetry": 0.0, "isotope": "51V", "quadrupole_coupling_size_MHz": 0.161, "highest_NQR_line_MHz": 0.035}, "Cl1": {"Vzz_1e21_V_per_m2": 8.08, "asymmetry": 0.0, "Vzz_axis": "along c (towards a neighbouring V)", "isotope": "35Cl", "quadrupole_coupling_size_MHz": 16.0, "highest_NQR_line_MHz": 7.98}, "Cl2": {"Vzz_1e21_V_per_m2": 8.32, "asymmetry": 0.27, "Vzz_axis": "towards a neighbouring V", "isotope": "35Cl", "quadrupole_coupling_size_MHz": 16.4, "highest_NQR_line_MHz": 8.31}}}, "ground_state": {"method": "r²SCAN+U+rVV10", "program": "dft", "energy_above_hull_meV_per_atom": 90, "magnetic_order": "ferromagnetic", "kind_of_order_is_decided_in_this_method": false}, "notes_on_the_results": {"notes": ["By Löwdin's projections, Cl1's p orbital along the axis of Vzz holds 1.71 electrons, and the two across it 1.90 each on average; Cl2's p orbital along the axis of Vzz holds 1.72 electrons, and the two across it 1.91 each on average. These counts move charge from anions to cations, so they compare only between sites with like neighbours, and to about 0.03 electron. In our tests an imbalance of under 0.2 electron followed the gradient poorly.", "The remaining notes are on the crystal's structure and ground state.", "The magnetic order is undecided, since the lowest states are too close to rank with confidence.", "The gap depends on the order: in r²SCAN+U+rVV10 and on the same k-points, another state, with opposed spins and no net moment, has a gap that is 0.12 eV wider.", "The electrons with a U may settle in several states, and this is the lowest that a search found in this cell."]}, "run_times": {"this_property": ["r²SCAN+U+rVV10 single point with electric field gradients (12 atoms, 196 k-points, spin-polarised): 86 s on 16 vCPUs (Intel Xeon).", "r²SCAN+U+rVV10 single point (12 atoms, 196 k-points, spin-polarised): 1.8 min on 16 vCPUs (Intel Xeon).", "Together these used 51 vCPU-minutes."]}}